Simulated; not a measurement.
{"formula": "C15H12N2O2", "space_group": "P2_1", "property": "effective masses", "method": {"name": "r²SCAN+rVV10 without spin–orbit coupling or phonons, as the bare bands' conductivity masses, averaged over each edge's carriers at 300 K", "program": "The DFT code and BoltzTraP2 26.3.1"}, "notes": ["A carrier's mass is the harmonic mean over directions.", "The distance to the next band is the least at one k-point, among the states within 0.1 eV of the edge.", "A density-of-states mass gives the effective density of states at 300 K, and can lie under the conductivity mass where a band isn't parabolic.", "Values are capped at 50 mₑ. A heavier mass is only rough, and the interpolation's noise can make it far too light.", "Coordinates of k are in the reciprocal axes of the conventional cell.", "The remaining notes are on the crystal's structure and ground state.", "In a crystal of molecules, the gap in r²SCAN+rVV10 was typically 35 to 45% narrower than by G₀W₀ in our tests."], "values": {"electron_mass_mₑ": 14, "electron_masses_by_direction_mₑ": {"along a": 6.0, "along b": 23, "normal to the ab plane": "over 50"}, "electron_density_of_states_mass_mₑ": 10, "effective_density_of_conduction_states_at_300_K_per_cm3": 8.5e+20, "conduction_bottom_at": "zone-boundary point k = (0.5, 0, 0)", "distance_to_the_next_conduction_band_eV": 0.0, "hole_mass_mₑ": 13, "hole_masses_by_direction_mₑ": {"along a": 4.9, "along b": 46, "normal to the ab plane": "over 50"}, "hole_density_of_states_mass_mₑ": 11, "effective_density_of_valence_states_at_300_K_per_cm3": 9.4e+20, "valence_top_at": "Γ", "distance_to_the_next_valence_band_eV": 0.0}, "structure": {"cell": {"a": 3.726, "b": 14.109, "c": 10.9, "beta": 96.38}, "sites": [["C", "2a", 0.0249, 0, 0.0039], ["C", "2a", 0.0587, 0.1931, 0.6419], ["C", "2a", 0.0618, 0.2809, 0.585], ["C", "2a", 0.0682, 0.0877, 0.9467], ["C", "2a", 0.098, 0.9166, 0.9464], ["C", "2a", 0.18, 0.0931, 0.8307], ["C", "2a", 0.2043, 0.183, 0.765], ["C", "2a", 0.2117, 0.359, 0.6493], ["C", "2a", 0.2251, 0.9214, 0.8305], ["C", "2a", 0.3545, 0.2618, 0.8295], ["C", "2a", 0.3605, 0.3492, 0.7713], ["C", "2a", 0.3455, 0.8556, 0.7472], ["C", "2a", 0.3738, 0.7544, 0.7633], ["C", "2a", 0.4495, 0.1121, 0.3258], ["C", "2a", 0.4447, 0.9109, 0.6494], ["H", "2a", -0.0017, 0.6523, 0.0078], ["H", "2a", 0.055, 0.7876, 0.51], ["H", "2a", 0.0757, 0.4987, 0.9066], ["H", "2a", 0.0658, 0.6328, 0.4072], ["H", "2a", 0.0599, 0.8479, 0.987], ["H", "2a", 0.2122, 0.4276, 0.6041], ["H", "2a", 0.2547, 0.0938, 0.2471], ["H", "2a", 0.2931, 0.5783, 0.6854], ["H", "2a", 0.3552, 0.0904, 0.4126], ["H", "2a", 0.4699, 0.2534, 0.9248], ["H", "2a", 0.4858, 0.4092, 0.8213], ["H", "2a", 0.4457, 0.3861, 0.4323], ["O", "2a", 0.2889, 0.7096, 0.8515], ["O", "2a", 0.4915, 0.2128, 0.3338], ["N", "2a", 0.2599, 0.0094, 0.776], ["N", "2a", 0.3946, 0.0029, 0.6648]], "relaxed_in": "r²SCAN+rVV10", "starting_structure": "a measured one from the Crystallography Open Database"}, "ground_state": {"method": "r²SCAN+rVV10", "program": "dft", "energy_above_hull_meV_per_atom": 225, "magnetic_order": "none"}, "notes_on_the_results": {"notes": ["Electrons, whose edge lies at the zone-boundary point k = (0.5, 0, 0): 5.96 mₑ along a, 23.3 along b and 120 normal to the ab plane, with a harmonic mean of 13.7. Their density-of-states mass, with all bands and valleys, is 10.4 mₑ. At the edge's own wavevector, the next band lies 0.03 eV higher. Among the states within 0.1 eV of the edge, that vertical distance falls to zero.", "Holes, whose edge lies at Γ: 4.89 mₑ along a, 46.1 along b and 140 normal to the ab plane, with a harmonic mean of 12.8. Their density-of-states mass, with all bands and valleys, is 11.2 mₑ. At the edge's own wavevector, the next band lies 0.02 eV lower. Among the states within 0.1 eV of the edge, that vertical distance falls to zero.", "The remaining notes are on the crystal's structure and ground state.", "Its volume ends 6% smaller than in the measured structure from which it began. The calculation leaves out thermal and zero-point expansion."], "on_the_method": {"known_error": "We have no test on crystals of molecules or on bands as narrow as its electrons' and holes', whose masses depend strongly on the functional, and whose real carriers often hop as small polarons."}}, "run_times": {"this_property": ["r²SCAN+rVV10 single point with band energies, 5 runs (62 atoms, 20 k-points): from 12 s (bands at 2 k-points) to 88 s (bands at 320 k-points) on 16 vCPUs (AMD EPYC), summing to 4.2 min.", "BoltzTraP2, band interpolation and Boltzmann transport (62 atoms, 4 bands, 200 irreducible k-points): 4 s on 4 vCPUs (Intel Xeon).", "Together these used 68 vCPU-minutes."]}}